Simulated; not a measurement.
{"formula": "Ba3Ni4As4", "space_group": "Pmmm", "property": "magnetic ground state among collinear orders", "method": {"name": "r²SCAN", "program": "dft", "known_error": "On metals of V to Ni other than oxides and halides in our tests, it told rightly whether a magnet has a net moment or is an antiferromagnet in 82 of 96, made strong magnets' net moments 14% too large on average, and gave moments to 13 of 22 that have no magnetic order. Its competing phases and elements may have used any of our builds. Put on one zero, their energies agreed within 0.13 meV per atom in nine of ten, but about one magnetic run in fifty ended in another state."}, "notes": ["The moments are spins alone, and a site's is that within a sphere whose radius is about 0.4 of its atom's shortest bond.", "A label such as Ni1 counts that element's sites, in the structure's order.", "Plain r²SCAN's moments in the antiferromagnetic metals that we tested were about right where the measured ones are large, but 1 to 2 μB too high where those are about 2 μB or less. Plain r²SCAN also gives moments, small or large, to many metals that have no magnetic order."], "caution": "Some of these results are doubtful; see the notes after them.", "structure": {"cell": {"a": 4.15, "b": 4.531, "c": 12.601}, "sites": [["Ba", "1a", 0, 0, 0], ["Ba", "2s", 0.5, 0, 0.3018], ["Ni", "1c", 0, 0, 0.5], ["Ni", "1h", 0.5, 0.5, 0.5], ["Ni", "2r", 0, 0.5, 0.1967], ["As", "2r", 0, 0.5, 0.3912], ["As", "2t", 0.5, 0.5, 0.1149]], "relaxed_in": "r²SCAN", "starting_structure": "a calculated one from the Open Quantum Materials Database"}, "values": {"magnetic_order": "antiferromagnetic", "kind_of_order_is_decided_in_this_method": false, "net_moment_μB_per_formula_unit": 0.0, "site_moments_μB": {"Ni1": [0.29, -0.29]}, "list_of_orders": [{"order": "the ground state's order (spins opposed in all of the Ni1–Ni1 pairs at 4.15 Å, all at 4.53 Å and all at 12.60 Å)", "energy_meV_per_magnetic_atom": -6.7}, {"order": "spins opposed in all of the Ni1–Ni1 pairs at 4.15 Å, all at 4.53 Å and none at 12.60 Å", "energy_meV_per_magnetic_atom": -6.3}, {"order": "spins opposed in none of the Ni1–Ni1 pairs at 4.15 Å, all at 4.53 Å and all at 12.60 Å", "energy_meV_per_magnetic_atom": -3.1}, {"order": "no moments", "energy_meV_per_magnetic_atom": 0}]}, "ground_state": {"method": "r²SCAN", "program": "dft", "energy_above_hull_meV_per_atom": 174}, "notes_on_the_results": {"notes": ["By their coarse meshes of k-points, the list's energies can be several meV off.", "The magnetic order is undecided, since the lowest states are too close to rank with confidence. The values are for one of them. Spins are opposed in all of the Ni1–Ni1 pairs at 4.15 Å and in all at 4.53 Å. The spins form alternating (111) layers, 3.0 Å apart. Only some starts reach its moments, and DFT often gives such a metal moments that the real one lacks, so this one's may not be real.", "This is the lowest state found from ten collinear starts. The list's distances and energies, per magnetic atom, are from rougher runs with fewer k-points, on the structure relaxed from parallel spins. With the full k-points, and relaxed only where that promised a gain, this state lies 2.4 meV per magnetic atom below the state without moments. Relaxing this order promised next to no gain, so its structure is the one to which the parallel start relaxed. The atoms that count as magnetic here are 1/4 of the Ni."]}}